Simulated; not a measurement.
{"defect": "a vacancy of O", "passivant": "H and Cl", "place": "0.3 Å into the Si₀.₇₅Ge₀.₂₅ from interface 1, strained Si₀.₇₅Ge₀.₂₅(001) under SiO₂", "stack": "SiO₂ on strained Si₀.₇₅Ge₀.₂₅(001)", "series": ["the passivants of one O vacancy (at O208, a vacancy of O) in a stack of SiO₂ on strained Si₀.₇₅Ge₀.₂₅(001), by the passivant"], "model": "The clean cell has 208 atoms and is 10.9 × 10.9 Å in the plane. It repeats 18 Å of Si₀.₇₅Ge₀.₂₅ and 12 Å of amorphous SiO₂, with no vacuum. In the plane the Si₀.₇₅Ge₀.₂₅ has r²SCAN's lattice constant of Si (a = 5.444 Å). The alloy is ordered, but its atoms that bond to the film's anions are all Si, and so are those that bear H. Its band edges are those of a 16-atom cell of another order, which in r²SCAN lay within 0.06 eV (about 10% of the gap) of the mean of six random 64-atom ones. The film is one small, fully bonded network of about 2.2 g/cm³, which stands in for the glass. The channel's atoms with one, two and three bonds to O number 2, 5 and 2 at interface 1, and 2, 5 and 0 at interface 2. The cell has the bonds of a model of SiO₂ on Si(001). That is one of 48 networks that were annealed by switching bonds under a model of springs, with six H atoms on chosen sorts of site. The learned potential PET-MAD relaxed the lowest, and r²SCAN chose among eight for a low energy, a clean gap, a small field in the channel and a usual density. The cell was aged until 47 anneals and pushes with PET-MAD proposed nothing that r²SCAN put 0.01 eV lower. r²SCAN then relaxed its atoms and its period. A real interface has many local structures, and this is only one. The disorder of so small a cell leaves a built-in field of about 0.5 V/nm in the film, in HSE06, which shifts its levels with depth. The alloy's order has two planes of pure Si and two of half Ge in turn, which a trend with depth will follow. The three planes beside interface 2 have no Ge.", "method": "Plane-wave PAW DFT in our DFT code, with waves that fade out about a cutoff of 510 eV and end at 561, the one k-point (¼, ¼, ¼) and 0.01 eV of Gaussian smearing. The meta-GGA r²SCAN and the screened hybrid HSE06 each relaxed all the atoms, at a fixed lattice. The learned potential PET-MAD, which knows no charge, relaxed 46 starts of the bare defect and 52 with the passivant, and proposed their forms. Rough neutral single points, and then the relaxed states' orbitals, suggested which charges could be stable with the Fermi level between about -1.6 and 2.5 eV on HSE06's scale below. No charge past ±4 was tried, nor past ±2 in a cell that differs from the clean one only by an O atom or an added H. r²SCAN relaxed the likeliest forms, and any that were built by rule, with the charge +2, +1 or 0 when bare and +2, +1 or 0 with the passivant. In each charge that the bare defect or the passivated one held, it also relaxed any new form among the lowest two that another learned potential found from those forms and 32 or more distortions. For the bare and the passivated defect that search had two rounds, whose starts and forms are counted together, repeats included. The second had more and other distortions, and handed up to twice as many forms to r²SCAN. HSE06 relaxed the lowest of them, and further starts. Each charge's lowest state was then solved again with a free spin and a search for lower electronic states. A charge counts only if it stays at the defect, and its periodic images are removed by this study's own solution of Komsa and Pasquarello's model for layered dielectrics. The single points are only of the charges that HSE06 holds. So small a cell can't show a shallow level. A layer's band edges are calculated apart, in the same functional on a k-mesh, and lined up by the potential at its inner atoms. They are the bulk material's, and lack a thin layer's confinement, though a monolayer's are those of the lone sheet. A crystal's have r²SCAN's shift from spin–orbit coupling, which nothing else has, and a glass's lie in the tails of its bands. No energy has vibrations or temperature.", "known_errors": "Against 10 measured activation energies of H₂'s reaction with dangling bonds and of the H's loss, with zero-point terms, HSE06 was 0.35 eV off on average (16% of their size). That missed our marks, but beat predicting no change between like cases. The others' mean misses were: HISS 0.36 eV (17%), r²SCAN 0.39 eV (18%). At the Si and Ge of a channel, its barriers counted from H₂ in the gas were on average 0.33 eV too low (21%), and its energies to free an H atom 0.48 eV too high (18%). Some of the measured barriers count from H₂ dissolved in the oxide, which could move that first error by 0.1 eV (6%) either way. Those are all in Si, SiGe, SiC or SiO₂, and no other material's, passivant's or step's energy was checked. r²SCAN's anharmonic X–H stretches were on average 2.6% from 12 measured ones, some of them on free surfaces. That failed our check, as it did no better between like cases than predicting no change. Against 10 measured levels of dangling bonds at Si and SiC under SiO₂, HSE06 was 0.58 eV off on average (28% of the gap). That failed our check, as it did no better between like cases than predicting no change. On Si its +1/0 levels were on average 0.31 eV too low (28%), and its 0/−1 levels 0.13 eV too high (12%). On SiC those of a C adatom over a second-layer C, which may not be the measured centre, were 2.01 eV too high (62%). Against 46 measured levels of main-group defects in bulk crystals, placed in the middle of such stacks' channels, HSE06 gave a value for 43, and was 0.13 eV off on average (7% of the gap). That missed our marks, but beat predicting no change between like cases. Against 24 measured levels of transition metals placed likewise, HSE06 was 0.18 eV off on average (13% of the gap). That passed our check. Against 9 measured levels in insulators, which are less surely assigned, HSE06 gave a value for 7, and was 0.54 eV off on average (8% of the insulator's calculated gap), mostly too low. That missed our marks, but beat predicting no change between like cases. Against 36 measured valence offsets at insulators, HSE06 was 0.73 eV off on average (36% of their size), mostly too low. That missed our marks, but beat predicting no change between like cases. HSE06's isotropic hyperfine couplings were a median of 22% from 9 measured ones. That missed our marks, but beat predicting no change between like cases. A 4×4 k-mesh moved r²SCAN's formation energies of seven defects by up to 0.03 eV (about 1%) in a stack on Si that is 12 Å wide, and a Si vacancy's by 0.18 eV (about 5%) in one of 11 Å. The search for forms had one round unless the method says two, and it can miss a lower one, above all in a glass. After one round, a harder search put some charge over 0.1 eV lower in r²SCAN in 18 of 70 random defects, by 0.55 eV on average (19% of those formation energies) and up to 1.3. After two, a third round did so in 8 of 50 others, by 0.47 eV on average (23% of those formation energies) and up to 1.0. A state with fewer than two unpaired electrons had our DFT code's light search for lower electronic states, and its standard one lowered none of 180 such states. In 139 defects, VASP's r²SCAN levels on the same structures differed by 0.02 eV on average (0.8% of the first layer's HSE06 gap). In 73 cases drawn at random, a wider search from another seed found a passivated form over 0.1 eV lower in r²SCAN for 21, by up to 3.44 eV (74% of its binding energy). In 69 cases, VASP's r²SCAN binding energy on the same structures differed by 0.03 eV on average (0.5%).", "notes": ["Bare: Other charges were tried only in r²SCAN, which gave none that HSE06 took up. This cell can't show a shallow level.", "With the passivant: Other charges were tried only in r²SCAN, which gave none that HSE06 took up. This cell can't show a shallow level."], "conventions": "Edges, levels and orbitals count from each functional's own valence edge of Si₀.₇₅Ge₀.₂₅, where that layer comes nearest to the bare defect. A built-in field makes that edge vary with depth, which moves any energy that changes the charge. A binding energy is what it takes to remove the passivant, and a reaction energy is negative where passivation gives energy off. An energy at an edge or at mid-gap has the Fermi level there in Si₀.₇₅Ge₀.₂₅, and each defect in its lowest held charge. Atoms keep their numbers in the clean stack, added ones follow those, and z runs across the layers. Each near atom is at its periodic image nearest the defect, so a bond may cross the cell's edge. An IAO charge is an atom's charge in our DFT code's intrinsic atomic orbitals.", "band_edges_eV": {"HSE06": {"Si₀.₇₅Ge₀.₂₅": {"valence": 0.0, "conduction": 0.91}, "amorphous SiO₂": {"valence": -3.75, "conduction": 3.72}}, "HISS": {"Si₀.₇₅Ge₀.₂₅": {"valence": 0.0, "conduction": 1.17}, "amorphous SiO₂": {"valence": -4.27, "conduction": 4.27}}, "TASK": {"Si₀.₇₅Ge₀.₂₅": {"valence": 0.0, "conduction": 0.84}, "amorphous SiO₂": {"valence": -3.57, "conduction": 4.93}}, "r²SCAN": {"Si₀.₇₅Ge₀.₂₅": {"valence": 0.0, "conduction": 0.57}, "amorphous SiO₂": {"valence": -3.15, "conduction": 3.21}}, "G₀W₀ from HSE06, in the bulk crystal, on HSE06's scale, with no like correction to the defect's levels": {"known_error": "G₀W₀'s edges aren't shown to be better than the hybrids'. It has no vertex terms or vibrations, its gap of Si is 1.41 eV, or 26% over the 1.12 measured at room temperature, and a start from r²SCAN made seven crystals' gaps 6 to 15% narrower.", "Si₀.₇₅Ge₀.₂₅": {"valence": -0.55, "conduction": 0.63}}}, "binding_energy_eV": {"against a free H atom and a free Cl atom": {"with both in charge 0": {"HSE06": 5.36, "HISS": 5.54, "r²SCAN": 5.62}, "at the valence edge": {"HSE06": 5.36, "HISS": 5.54, "r²SCAN": 5.62}, "at mid-gap": {"HSE06": 5.36, "HISS": 5.54, "r²SCAN": 5.62}, "at the conduction edge": {"HSE06": 5.36, "HISS": 5.54, "r²SCAN": 5.62}}}, "reaction_energy_at_mid-gap_eV": {"exchanging atoms with H₂ molecules and Cl₂ molecules": {"HSE06": -1.79, "HISS": -2.08, "r²SCAN": -1.99}, "from HCl": {"HSE06": -0.81, "HISS": -1.06, "r²SCAN": -1.02}}, "effect on the gap of Si₀.₇₅Ge₀.₂₅": {"bare, it is neutral across the gap; with the passivant, it is neutral across the gap": ["HSE06", "HISS", "r²SCAN"]}, "lowest_held_charges_as_the_Fermi_level_rises_through_that_gap": {"bare": {"HSE06": ["0"], "HISS": ["0"], "TASK": ["0"], "r²SCAN": ["0"]}, "passivated": {"HSE06": ["0"], "HISS": ["0"], "r²SCAN": ["0"]}}, "charge_transition_levels_eV": {"bare": "No deep level was found.", "passivated": "No deep level was found."}, "agreement_of_the_functionals": {"spread_of_the_binding_energy_at_mid-gap": "0.26 eV, or 5% of HSE06's binding energy", "all_give_the_reaction_with_the_elements_one_sign": true, "all_give_one_effect_on_the_gap": true}, "bare_at_mid-gap_in_HSE06": [{"charge": "0", "net_spin_moment_mu_B": 0, "atoms": [{"atom": "Si99", "bonds_angstrom": {"O190": 1.657, "Si92": 2.364, "Ge91": 2.4, "Si98": 2.597}, "bond_angles_degrees": [99.2, 102.8, 105.1, 107.9, 111.4, 128.0], "iao_charge": 0.58, "iao_charge_in_the_clean_stack": 1.11}, {"atom": "Si98", "bonds_angstrom": {"O203": 1.659, "Ge95": 2.323, "Si90": 2.325, "Si99": 2.597}, "bond_angles_degrees": [97.2, 101.6, 107.9, 109.1, 111.8, 129.1], "iao_charge": 0.58, "iao_charge_in_the_clean_stack": 1.08}], "distances_across_the_defect_angstrom": {"Si99–Si98": 2.6}, "new_bonds_angstrom": {"Si98–Si99": 2.6}, "largest_move_of_a_host_atom_angstrom": {"within 5 Å": 0.28, "beyond": 0.21}, "included_correction_for_periodic_images_eV": 0.0}], "passivated_in_HSE06": [{"charge": "0", "net_spin_moment_mu_B": 0, "atoms": [{"atom": "H209", "bonds_angstrom": {"Si99": 1.509}, "iao_charge": -0.18}, {"atom": "Cl210", "bonds_angstrom": {"Si98": 2.061}, "iao_charge": -0.26}, {"atom": "Si99", "bonds_angstrom": {"H209": 1.509, "O190": 1.641, "Si92": 2.31, "Ge91": 2.343}, "bond_angles_degrees": [94.1, 95.5, 101.5, 114.5, 119.1, 121.7], "iao_charge": 0.7, "iao_charge_in_the_clean_stack": 1.11}, {"atom": "Si98", "bonds_angstrom": {"O203": 1.618, "Cl210": 2.061, "Ge95": 2.284, "Si90": 2.302}, "bond_angles_degrees": [104.8, 105.1, 105.8, 109.4, 111.0, 120.1], "iao_charge": 0.84, "iao_charge_in_the_clean_stack": 1.08}], "distances_across_the_defect_angstrom": {"Si99–Si98": 4.33}, "new_bonds_angstrom": {"Si98–Cl210": 2.06, "Si99–H209": 1.51}, "largest_move_of_a_host_atom_angstrom": {"within 5 Å": 0.96, "beyond": 0.44}, "included_correction_for_periodic_images_eV": 0.0, "near_atoms_angstrom": {"Si99": [-0.97, 0.77, -0.62], "Cl210": [1.1, -0.94, 0.82], "O190": [-1.08, 0.86, 1.02], "Si92": [0.75, 1.78, -1.78], "Ge91": [-1.95, -1.05, -1.72], "H209": [-2.03, 1.75, -1.05], "Si98": [2.32, -2.04, -0.43], "Si131": [-2.41, 1.3, 1.82], "O200": [2.73, 1.15, 2.41], "O108": [0.21, -3.82, -0.03], "O191": [-3.41, 0.02, 1.86], "Si90": [0.9, -3.48, -1.53], "Ge95": [3.7, -0.67, -1.63], "O196": [-3.1, 2.57, 1.07], "O203": [3.3, -2.88, 0.53], "Si83": [-0.64, 3.05, -3.17], "Si88": [-3.4, 0.33, -3.02], "Si104": [-3.53, 3.24, -0.37], "Si89": [-2.08, 4.3, -1.86], "Si75": [-2.05, 1.69, -4.42], "Si96": [-4.72, 1.74, -1.65]}}], "hydrogen's_vibrations_in_r²SCAN": {"charge": "0", "stretches_with_only_that_bond's_atoms_moving_per_cm": [{"bond": "Si99–H209", "length_angstrom": 1.506, "with_H": {"harmonic": 2036, "anharmonic_fundamental": 1957}, "with_D": {"harmonic": 1465, "anharmonic_fundamental": 1423}}]}, "higher_forms_with_the_passivant": {"charge 0": {"HSE06": [{"eV_higher": 0.07, "net_spin_moment_mu_B": 0, "new_bonds_angstrom": {"Si89–Si97": 2.34, "Si98–Cl210": 2.07, "Si99–H209": 1.48, "Si104–O107": 1.6}, "broken_bonds_angstrom": {"Si89–Si104": 3.02, "Si97–O107": 2.82}}], "r²SCAN": [{"eV_higher": 0.03, "net_spin_moment_mu_B": 0, "new_bonds_angstrom": {"Si89–Si97": 2.34, "Si98–Cl210": 2.07, "Si99–H209": 1.48, "Si104–O107": 1.6}, "broken_bonds_angstrom": {"Si89–Si104": 3.02, "Si97–O107": 2.82}}, {"eV_higher": 0.12, "net_spin_moment_mu_B": 0, "new_bonds_angstrom": {"Si98–Cl210": 2.07, "Si99–H209": 1.48}}, {"eV_higher": 0.36, "net_spin_moment_mu_B": 0, "new_bonds_angstrom": {"Si98–H209": 1.48, "Si99–Cl210": 2.08}}]}}, "charges_tried_and_not_held_with_the_passivant": {"r²SCAN": {"+2": "a hole lay in the stack's own filled states, wholly or in part", "+1": "a hole lay in the stack's own filled states, wholly or in part"}}, "run_times": ["r²SCAN relaxation in our DFT code, 12 runs (207 to 208 atoms): 37 to 390 s each on 16 vCPUs (AMD EPYC, Intel Xeon).", "search of the defect's forms with the learned potential PET-MAD, 4 runs (207 to 209 atoms): 164 to 315 s each on 16 vCPUs (AMD EPYC, Intel Xeon).", "r²SCAN single point with a search for lower states in our DFT code, 2 runs (207 to 208 atoms): 97 to 102 s each on 16 vCPUs (AMD EPYC).", "r²SCAN rough single points on the proposed forms in our DFT code, 7 runs (207 to 209 atoms): 44 to 99 s each on 16 vCPUs (AMD EPYC, AMD EPYC 9755).", "relaxations with a learned potential, and not DFT, 4 runs (207 to 209 atoms): 6 to 10 s each on one shared H100.", "HSE06 relaxation in our DFT code (208 atoms): 221 s on 16 vCPUs (AMD EPYC).", "HSE06 single point with a search for lower states in our DFT code, 2 runs (208 to 209 atoms): 31 to 34 s each on one H100.", "HSE06 relaxation in our DFT code (207 atoms): 17 s on one H200.", "HSE06 single point with a search for lower states in our DFT code (207 atoms): 34 s on one H200.", "HISS single point with a search for lower states in our DFT code, 2 runs (207 to 208 atoms): 49 to 58 s each on one H200.", "TASK single point with a search for lower states in our DFT code, 2 runs (207 to 208 atoms): 91 to 122 s each on 16 vCPUs (AMD EPYC, Intel Xeon).", "r²SCAN relaxation in our DFT code, 9 runs (208 to 209 atoms): 12 to 22 s each on one H100.", "r²SCAN single point with a search for lower states in our DFT code (209 atoms): 15 s on one H100.", "HSE06 relaxation in our DFT code, 2 runs (209 atoms): 17 to 20 s each on one H100.", "HISS single point with a search for lower states in our DFT code (209 atoms): 50 s on one H100.", "r²SCAN displacements of hydrogen in our DFT code (209 atoms): 298 s on 16 vCPUs (Intel Xeon 6975P-C)."]}